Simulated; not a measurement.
{"formula": "Ta2O5", "space_group": "C2/c", "property": "point defect", "of": {"defect": "Fe on Ta's site"}, "method": {"name": "r²SCAN supercell at one k-point, searched from several starting structures in PBEsol, relaxed in VASP, given its energies by single points in our DFT code, corrected for its size, and set against HSE06's band edges", "program": "VASP 6.6.1 for the supercells' structures, with our DFT code for their energies, our DFT code for the band edges and the permittivity, and pydefect 0.10.1 for the correction", "known_error": "Twenty-nine levels of Ti to Cu, nearly all in tetrahedral semiconductors, were 0.2 eV from measured ones on average, but both in gaps of over 3.5 eV were 0.8 too high; formation energies were 0.5 eV off for Schottky and Frenkel pairs, nearly all in halides, and a like calculation of neutral oxygen vacancies was 0.8 eV off. All those tests but the oxygen vacancies' had VASP's energies for the supercells, and not our DFT code's. The cells weren't relaxed again in our DFT code, which would usually change the energies only slightly. A capture's relaxation and emission peak are more sensitive to that."}, "notes": ["Charges from +1 to −4 were calculated, in a supercell of 70 atoms whose images lie 9.7 Å apart. There, at one mean-value k-point, away from Γ, VASP relaxed 62 defect structures with PBEsol, and then, with r²SCAN, the best at each charge that the defect held. A relaxation stops, often at its first step in the second functional, once it is predicted to gain under 4 meV more in the first or 8 meV in the second, and that gain is counted. One that runs out of steps may have up to 50 meV left. The size correction (after Kumagai and Oba) uses a static permittivity of 20 to 47 by axis.", "Where Fe has a partly filled d or f shell, its levels are less sure, since r²SCAN misplaces such a shell.", "The remaining notes are on the crystal's structure and ground state.", "In a wide-gap oxide of Ti, V, Nb, Ta, Mo or W, the gap in r²SCAN is typically 0 to 15% below the measured edge of absorption, by our tests."], "caution": "Some of these results are doubtful; see the notes after them.", "structure": {"cell": {"a": 12.82, "b": 4.867, "c": 5.534, "beta": 103.83}, "sites": [["Ta", "8f", 0.1403, 0.2463, 0.2653], ["O", "4e", 0, 0.1032, 0.25], ["O", "8f", 0.1103, 0.4452, 0.975], ["O", "8f", 0.2049, 0.0707, 0.6276]], "relaxed_in": "r²SCAN", "starting_structure": "a calculated one from the Open Quantum Materials Database"}, "values": {"host_band_gap_eV": 4.69, "stable_charges": [1, 0, -1, -2, -3], "transition_levels": [{"charges": "+1/0", "above_valence_band_eV": 0.92, "below_conduction_band_eV": 3.78}, {"charges": "0/-1", "above_valence_band_eV": 1.69, "below_conduction_band_eV": 3.0}, {"charges": "-1/-2", "above_valence_band_eV": 1.71, "below_conduction_band_eV": 2.98}, {"charges": "-2/-3", "above_valence_band_eV": 3.87, "below_conduction_band_eV": 0.82}], "formation_energy_with_fermi_level_at_valence_band_top_eV": {"+1": 1.7, "0": 2.61, "-1": 4.3, "-2": 6.02, "-3": 9.88}, "formation_energy_with_fermi_level_in_mid_gap_eV": 1.32, "growth_for_these_energies": {"favours_the_defect": "most", "chemical_potentials_from_elements_at_0_K_eV": {"Fe": -2.57, "Ta": -8.07}, "in_equilibrium_with": ["O₂ gas at 1000 K and 1 bar", "solid Fe₂O₃ from the Materials Project"]}, "unpaired_electrons": {"+1": 4, "0": 3, "-1": 4, "-2": 5, "-3": 4}, "capture_of_a_carrier": {"charge_before": -1, "captures": "electron", "zero_phonon_line_eV": 2.98, "relaxation_energy_eV": 1.26, "mean_phonon_energy_meV": 83, "huang_rhys_factor": 15.2, "classical_barrier_to_nonradiative_capture_eV": 0.59, "emission_peak_if_radiative_eV": 1.72, "emission_width_at_300_K_eV": 0.79}}, "ground_state": {"method": "r²SCAN", "program": "our DFT code", "energy_above_hull_meV_per_atom": 0, "magnetic_order": "none"}, "notes_on_the_results": {"notes": ["Aligned by the mean electrostatic potential, HSE06's valence-band top lies 0.72 eV below r²SCAN's, and its conduction-band bottom 0.33 eV above r²SCAN's, whose gap is 3.64 eV with the supercell's settings. These values leave out spin–orbit coupling, which narrows the ground state's gap by 0.04 eV. Unless it is said below, a deep level stays put while those edges move, so its depth changes by that edge's shift.", "The formation energies and levels are from single points in our DFT code with r²SCAN, at the same k-point, on the structures that VASP relaxed: the perfect cell's and the defect's at charges of +1, 0, −1, −2 and −3. The elements' energies are our DFT code's too, as the chemical potentials are. The structures, the spins, the orbitals that decide which states count and the relaxation that follows a capture are VASP's. So are r²SCAN's own gap and band edges above. Any other structure's energy is VASP's, plus the two codes' difference at the nearest of those charges.", "With r²SCAN, VASP also ran the states that are stable or nearly so in a larger supercell, of 168 atoms whose images lie 12.8 Å apart, but not every run there finished and came to rest. So they all keep the first cell's energies.", "At a charge of −3, with four unpaired electrons and 92% of the atoms' spin on one Fe, it has 6 O at 1.96 to 2.24 Å, where Ta had 6 O at 1.84 to 2.15 Å. At a charge of −2, with five unpaired electrons and 85% of the atoms' spin on one Fe, it has 6 O at 1.86 to 2.21 Å, where Ta had 6 O at 1.84 to 2.15 Å. At a charge of −1, with four unpaired electrons and 84% of the atoms' spin on one Fe, it has 6 O at 1.72 to 2.09 Å, where Ta had 6 O at 1.84 to 2.15 Å. At a charge of 0, with three unpaired electrons and 77% of the atoms' spin on one Fe, it has 6 O at 1.71 to 2.03 Å, where Ta had 6 O at 1.84 to 2.15 Å. At a charge of +1, with four unpaired electrons and 57% of the atoms' spin on one Fe, it has 6 O at 1.72 to 2.00 Å, where Ta had 6 O at 1.84 to 2.15 Å.", "At a charge of −1 the defect can capture an electron from the conduction-band bottom, which frees 2.98 eV. The atoms then move, by 2.0 amu^½ Å in mass-weighted distance, and give 1.26 eV to phonons, so the emission peaks at 1.72 eV. Of that relaxation, 0.37 eV is the correction for the cell's size, mostly for the ions' polarisation beyond it. The motion and its forces are only those within the cell. By the forces that set off that motion, the phonons' mean energy is 83 meV, and so the Huang–Rhys factor is 15. That makes the band 0.76 eV wide at half its height in the cold, and 0.79 eV at 300 K. The two states' parabolas cross 0.59 eV up, which is the classical barrier to capture without light. Any error in HSE06's gap passes into these energies. Stiff modes rule the phonons' mean energy, so the Huang–Rhys factor is a lower bound. This isn't the light of a transition within Fe's own d or f shells, which wasn't calculated. In our tests in GaN, this method's emission peaks were 0.15 to 0.9 eV too low.", "O₂ is taken as no richer than at 1000 K and 1 bar, and all else is at 0 K. With the Fermi level less than 1.68 eV below the conduction-band bottom its energy is below zero, so it would form until it had pushed the Fermi level back.", "The charge −1 is stable by only 0.01 eV, which is within this method's error, so it may not be stable at all. Only the nearest neighbours are listed, so longer bonds may be left out. In such a compound of Ta, HSE06's gap may be too wide as well as too narrow, and the levels' depths err with it. The edges' error also passes into the formation energies of charged states, and of those with a shallow or localised carrier."]}, "run_times": {"this_property": ["Our DFT code, r²SCAN single point, 7 runs: from 4 s (14 atoms, 60 k-points) to 93 s (70 atoms, 1 k-point, spin-polarised, charged cell) on 4 vCPUs, summing to 4.8 min.", "Our DFT code, HSE06 single point with band energies (14 atoms, 36 k-points, bands at 7 k-points): 61 s on 16 vCPUs (AMD EPYC).", "Our DFT code, r²SCAN single point with band energies (14 atoms, 120 k-points, bands at 4 k-points): 8 s on 4 vCPUs (AMD EPYC).", "Our DFT code, r²SCAN DFPT Γ-point phonons, permittivity and Born charges with their ground state (14 atoms, 60 k-points, 60-point k-mesh for the density and further k-points of its own for the field's response): 23 s on 16 vCPUs (AMD EPYC).", "pydefect, finite-size charge corrections, 69 runs: 1 to 3 s each on 4 vCPUs (AMD EPYC), summing to 2.4 min.", "Its runs, timed or not, include those on the perfect crystal, and any on an element, but not those behind its hull of competing phases."]}}